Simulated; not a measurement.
{"formula": "FeRuTe4", "space_group": "P2/m", "property": "relaxed structure and formation energy", "method": {"name": "r²SCAN", "program": "dft", "known_error": "On compounds other than oxides and halides in our tests, it missed measured formation enthalpies by 0.06 eV per atom and volumes by 1.6% on average. Its competing phases and elements may have used one too. Put on one zero, their energies agreed within 0.13 meV per atom in nine of ten, but about one magnetic run in fifty ended in another state."}, "notes": ["A learned potential took the relaxation's first steps, and DFT finished it. No distortion of lower symmetry was looked for, except any that an order of spins or orbitals brings, so the crystal may be unstable against one.", "The values with spin–orbit coupling rest on a further run, with no atom moved. All the others leave it out.", "The hull is built from a list of measured and predicted phases of these elements, in the same method. Most of those were relaxed by a learned potential and then loosely by DFT, which in a few left the potential's cell as it was.", "In our tests the cohesive energies of 22 transition metals missed by 0.4 eV per atom on average, and a compound carries its elements' errors in proportion.", "A label such as Te1 counts that element's sites, in the structure's order.", "Our list of phases has no other structure of this formula, so none was compared."], "caution": "Some of these results are doubtful; see the notes after them.", "values": {"formation_energy_eV_per_atom": -0.224, "energy_above_hull_meV_per_atom": 20, "cohesive_energy_eV_per_atom": 3.56, "band_gap_eV": 0.43, "gap_is_direct": false, "least_direct_gap_eV": 1.07, "density_g_per_cm3": 8.32, "volume_Å3_per_atom": 22.2, "magnetic_order": "none", "formation_energy_with_spin_orbit_eV_per_atom": -0.215, "band_gap_with_spin_orbit_eV": 0.4, "least_direct_gap_with_spin_orbit_eV": 1.05, "dimensions_of_bonding": 3, "is_polar": false, "nearest_neighbours_Å": {"Fe–Te": 2.55, "Ru–Te": 2.64}, "neighbours": {"Fe": "6 Te (2 at 2.55 and 4 at 2.59 Å) [FeTe₆ octahedron, angles 80 to 100°]", "Ru": "6 Te at 2.64 Å [RuTe₆ octahedron, angles 83 to 97°]", "Te1": "1 Fe at 2.55 Å, 2 Ru at 2.64 Å and 1 Te at 2.90 Å", "Te2": "2 Fe at 2.59 Å, 1 Ru at 2.64 Å and 1 Te at 2.92 Å"}, "shortest_distances_of_other_pairs_Å": {"Fe–Fe": 3.96, "Ru–Ru": 3.96}, "lowest_mixture_of_other_formulas": [{"formula": "RuTe2", "space_group": "Pnnm", "share_of_atoms": 0.5, "formation_energy_eV_per_atom": -0.398, "structure_is_from": "the Materials Project"}, {"formula": "FeTe", "space_group": "Cmme", "share_of_atoms": 0.333, "formation_energy_eV_per_atom": -0.134, "structure_is_from": "the Materials Project"}, {"formula": "Te", "share_of_atoms": 0.167}], "energy_above_that_mixture_meV_per_atom": 20}, "structure": {"cell": {"a": 5.299, "b": 3.96, "c": 6.347, "beta": 90.15}, "sites": [["Fe", "1a", 0, 0, 0], ["Ru", "1h", 0.5, 0.5, 0.5], ["Te", "2m", 0.2161, 0, 0.3603], ["Te", "2n", 0.2732, 0.5, 0.8695]], "relaxed_in": "r²SCAN", "before_relaxation": {"source": "a calculated one from the Open Quantum Materials Database", "space_group": "P2/m", "cell": {"a": 5.311, "b": 3.982, "c": 6.361, "beta": 90.04}, "sites": [["Fe", "1a", 0, 0, 0], ["Ru", "1h", 0.5, 0.5, 0.5], ["Te", "2m", 0.2179, 0, 0.359], ["Te", "2n", 0.2696, 0.5, 0.8692]]}}, "notes_on_the_results": {"notes": ["With a gap as narrow as this crystal's, r²SCAN can put the wrong valley lowest, as it does in Ge.", "Through its 6 Te, Fe shares edges with 2 Fe, and corners with 8 Ru. Through its 6 Te, Ru shares edges with 2 Ru, and corners with 8 Fe.", "The formation energy is relative to ferromagnetic bcc Fe, hcp Ru and trigonal Te.", "This is the lowest state found from six collinear starts. With the two compared states relaxed and with the full k-points, this state lies 178 meV per Fe below parallel spins.", "The band gap is indirect, from a point near k = (0.33, 0, −0.02) to the zone-boundary point k = (0, 0.5, 0.5). The least direct gap lies at a point near k = (0.46, 0.17, 0.05). Here k is in the reciprocal axes of the conventional cell.", "In r²SCAN, a gap as narrow as this crystal's is often half the real one, or less."]}, "run_times": {"relaxation_and_ground_state": ["The learned potential PET-OMat, first guess at the structure, which DFT may not use (6 atoms): 10 s on 4 vCPUs (AMD EPYC).", "r²SCAN single point, 10 runs (6 atoms): from 8 s (90 k-points) to 42 s (240 k-points, spin-polarised, light settings) on 4 vCPUs (AMD EPYC), summing to 3.1 min.", "r²SCAN single point, 4 runs (spin-polarised): from 14 s (12 atoms, 100 k-points, light settings) to 21 s (12 atoms, 120 k-points, light settings) on 16 vCPUs (AMD EPYC), summing to 69 s.", "r²SCAN relaxation (6 atoms, 144 k-points, 6 steps): 17 s on 4 vCPUs (AMD EPYC).", "r²SCAN relaxation (6 atoms, 240 k-points, spin-polarised, 7 steps): 21 s on 16 vCPUs (AMD EPYC).", "r²SCAN single point with band energies (6 atoms, 160 k-points, bands at 259 k-points): 8 s on 16 vCPUs (AMD EPYC).", "r²SCAN single point with band energies, 3 runs (6 atoms, 160 k-points): from 10 s (bands at 15 k-points) to 13 s (bands at 43 k-points) on 4 vCPUs (AMD EPYC), summing to 35 s.", "r²SCAN+SOC single point with band energies (6 atoms, 90 k-points, bands at 16 k-points): 8 s on 16 vCPUs (AMD EPYC).", "Together these used 45 vCPU-minutes."]}}